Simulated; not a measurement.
{"formula": "Sc6GaAl", "space_group": "P4/mmm", "property": "plasma frequency and Fermi velocity", "method": {"name": "r²SCAN", "program": "The DFT code and BoltzTraP2 26.3.1", "known_error": "In our tests on 28 metals, its plasma frequencies missed the measured ones by 13% in the median and were mostly too high, most of all in the magnets Fe and FeSn, at 1.7 and 2.6 times the measured."}, "notes": ["BoltzTraP2 interpolated the bands from 288 irreducible k-points. The sums over the Fermi surface are at 300 K, without spin–orbit coupling. The plasma frequency is Drude's, unscreened. All electrons are taken to have one mean free path λ, which isn't calculated. Correlations that make electrons heavier are left out.", "These are the figures of the magnetic order that is given, and can change much with that order.", "The remaining notes are on the crystal's structure and ground state.", "r²SCAN can give a metal moments that are too large, or that the real one lacks, and can choose the wrong order."], "values": {"plasma_frequency_eV": 2.78, "rms_fermi_velocity_1e5_m_per_s": 3.04, "resistivity_times_mean_free_path_1e-16_ohm_m2": 21.2, "spin_polarisation_of_current_percent": 22}, "structure": {"cell": {"a": 4.415, "c": 8.833}, "sites": [["Sc", "1a", 0, 0, 0], ["Sc", "1b", 0, 0, 0.5], ["Sc", "4i", 0, 0.5, 0.2476], ["Ga", "1c", 0.5, 0.5, 0], ["Al", "1d", 0.5, 0.5, 0.5]], "relaxed_in": "r²SCAN", "starting_structure": "a calculated one from the Alexandria database"}, "ground_state": {"method": "r²SCAN", "program": "dft", "energy_above_hull_meV_per_atom": 45, "magnetic_order": "ferromagnetic"}, "notes_on_the_results": {"notes": ["The resistivity times λ is 21.0 × 10⁻¹⁶ Ω m² in the ab plane and 21.7 along c, with a harmonic mean of 21.2.", "The mean plasma frequency is 2.17 eV for the majority spin and 1.73 eV for the minority spin, which add in squares. In these sums the two spins have 0.56 and 0.13 states per eV and atom, with root-mean-square velocities of 2.64 and 4.36 × 10⁵ m/s. With one relaxation time, the current's spin polarisation is 22%, in favour of the majority spin."]}, "run_times": {"this_property": ["r²SCAN single point with band energies, 5 runs (8 atoms, 512 k-points, spin-polarised): from 9 s (bands at 288 k-points) to 22 s (bands at 320 k-points) on 16 vCPUs (AMD EPYC), summing to 83 s.", "BoltzTraP2, band interpolation and Boltzmann transport, 3 runs (8 atoms): from 4 s (16 bands, 126 irreducible k-points) to 5 s (14 bands, 56 irreducible k-points) on 4 vCPUs (Intel Xeon), summing to 13 s.", "Together these used 23 vCPU-minutes."]}}